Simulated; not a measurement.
{"formula": "AgCuGeSe3", "space_group": "Cc", "property": "point defect", "of": {"defect": "N on Se's site", "site": ["Se", "4a", 0.3703, 0.0724, 0.6349]}, "method": {"name": "HSE06 supercell at one k-point, with the atoms held where r²SCAN left them after a search in PBEsol, and corrected for its size", "program": "VASP 6.6.1, with our DFT code for the band gap and the permittivities, and pydefect 0.10.1 for the correction", "known_error": "Only two deep acceptors' levels were checked, which were 0.06 and 0.13 eV deeper than measured; those tests had no host whose gap r²SCAN closes."}, "notes": ["Only the nearest neighbours are listed, so longer bonds may be left out.", "A shallow level's depth isn't the hybrid's own, since the model takes its mass and permittivity from the study in r²SCAN.", "The remaining notes are on the crystal's structure and ground state.", "r²SCAN puts Cu's and Ag's filled d levels too high, so such a compound's gap is typically 0.6 to 1.1 eV too narrow, and can close."], "caution": "Some of these results are doubtful; see the notes after them.", "values": {"host_band_gap_eV": 0.45, "stable_charges": [0, -1], "transition_levels": [{"charges": "0/-1", "above_valence_band_eV": 0.16, "below_conduction_band_eV": 0.29, "kind": "shallow acceptor"}]}, "structure": {"cell": {"a": 7.029, "b": 12.172, "c": 7.079, "beta": 111.36}, "sites": [["Ag", "4a", 0, 0.2505, 0], ["Cu", "4a", -0.0023, 0.0849, 0.4864], ["Ge", "4a", 0.0222, 0.417, 0.5151], ["Se", "4a", 0.3703, 0.0724, 0.6349], ["Se", "4a", 0.3823, 0.4305, 0.6252], ["Se", "4a", 0.4028, 0.2474, 0.103]], "relaxed_in": "r²SCAN", "starting_structure": "a calculated one from the Materials Project"}, "ground_state": {"method": "r²SCAN", "program": "our DFT code", "energy_above_hull_meV_per_atom": 20, "magnetic_order": "none"}, "notes_on_the_results": {"notes": ["Charges from +1 to −1 were calculated, in a supercell of 48 atoms whose images lie 10.8 Å apart. There, at one mean-value k-point, away from Γ, VASP relaxed ten defect structures with PBEsol, and then, with r²SCAN, the best at each charge that the defect held. A relaxation stops, often at its first step in the second functional, once it is predicted to gain under 4 meV more in the first or 8 meV in the second, and that gain is counted. One that runs out of steps may have up to 50 meV left. The size correction (after Kumagai and Oba) uses a static permittivity of 12.9 to 15.9 by axis, from our DFT code's perturbation theory with r²SCAN. That functional gives this crystal a direct gap of only 0.15 eV, so the permittivity is a rough one, from a coarse k-mesh that avoids the points of high symmetry. Of three sites it is on the one that is lowest at a charge of −1, by 0.16 and 0.35 eV in PBEsol. Its other charges were started only there, and on another site its levels may differ.", "VASP then ran HSE06 on two of the defect's structures and on the perfect cell, with the atoms held. Those are the states that were stable in r²SCAN or might become so, and the hybrid hasn't tested any other charge. The valence-band top is the perfect cell's highest level, moved by r²SCAN's step from its k-point to the true top, and the gap of 0.5 eV is HSE06's by our DFT code.", "As the Fermi level rises through the gap, the defect's charge goes from 0 to −1. (0/−1) is shallow: no deeper state of its hole was found, and a hydrogen-like model with a calculated band mass of 2.3 free-electron masses binds it by roughly 0.16 eV. No positive state was found to be stable in the gap.", "Counting from the valence-band top, the study from r²SCAN's energies, in the same gap, has (0/−1) shallow, about 0.16 eV from the valence-band top by a hydrogen-like model.", "At a charge of −1, it has 2 Ge at 1.92 Å, 1 Cu at 2.00 Å and 1 Ag at 2.33 Å, where Se had 1 Cu at 2.45 Å, 2 Ge at 2.47 to 2.51 Å and 1 Ag at 2.65 Å, and lies 0.3 Å off the site.", "In HSE06 some of the charge is in a band at a charge of 0, so that state is left out.", "These further numbers aren't settled. A state at a charge of 0 isn't counted, since some of the charge is in a band. If it is counted, then by HSE06's own states, at 0 and −1, (0/−1) lies 0.08 eV above the valence-band top. The energy of so spread a hole depends on the cell. At its one k-point, the perfect crystal's highest filled level lies 0.03 eV below the valence-band top, and the hole gains up to 0.12 eV by exchange with itself."]}, "run_times": {"this_property": ["Our DFT code, r²SCAN single point (12 atoms, 32 k-points): 19 s on 4 vCPUs (AMD EPYC).", "Our DFT code, HSE06 single point with band energies, 2 runs (12 atoms, 63 k-points): 5.2 min (bands at 4 k-points) and 10 min (bands at 5 k-points) on 16 vCPUs.", "Our DFT code, HSE06 single point (12 atoms, 63 k-points): 2.1 min on 16 vCPUs (AMD EPYC).", "Our DFT code, r²SCAN single point with band energies (12 atoms, 4×4×4 k-mesh, bands at 4 k-points): 10 s on 16 vCPUs (Intel Xeon).", "Our DFT code, r²SCAN DFPT permittivity and Born charges with their ground state (12 atoms, 3×3×3 k-mesh): 13 min on 4 vCPUs (AMD EPYC).", "Our DFT code, r²SCAN DFPT Γ-point phonons with their ground state (12 atoms, 3×3×3 k-mesh): 2.2 min on 4 vCPUs (AMD EPYC 9R45).", "pydefect, finite-size charge corrections, 10 runs: 2 to 3 s each on 4 vCPUs, summing to 21 s.", "Its runs, timed or not, include those on the perfect crystal, and the semilocal search for the defect's structures."]}}